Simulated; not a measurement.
{"formula": "LaMg2Pd2", "space_group": "I4/mmm", "property": "optical response and colour of a metal", "method": {"name": "r²SCAN", "program": "dft", "known_error": "In our tests on 21 metals, its reflectance near 633 nm missed the measured one by 4 percentage points in the median, but by 19 to 28 in copper, TiN and AuAl₂, and in an earlier test by 38 in VN."}, "notes": ["The spectrum is that of independent particles, without local fields or spin–orbit coupling. The free electrons' damping isn't calculated, but taken as 0.1 eV. The transitions between bands are smeared by 0.1 eV, and their lifetimes, which would smooth peaks and dips, are left out.", "A reflectance is a flat surface's at normal incidence, and the colour is that of its mirror reflection in daylight. They and ε are means over polarisations. The film is free-standing and has that mean ε, and the sunlight is AM1.5G. The sphere is far smaller than the wavelength, and a value for a range is a mean over photon energy.", "r²SCAN misplaces the f levels of La, so the transitions from or to them are unreliable.", "The lowest plasmon is taken as the first energy at which ε₁ rises through zero with an ε₂ under 2, or under 5 if that zero is sharp. The strongest peak of energy loss can lie far higher. Over 8 eV ε₁ often grazes zero, so the plasmon can be many eV wide, and another zero could have counted. Its energy hasn't been tested against measurement."], "structure": {"cell": {"a": 4.167, "c": 12.376}, "sites": [["La", "2a", 0, 0, 0], ["Mg", "4d", 0, 0.5, 0.25], ["Pd", "4e", 0, 0, 0.3899]], "relaxed_in": "r²SCAN", "starting_structure": "a calculated one from the Alexandria database"}, "values": {"unscreened_plasma_energy_of_free_electrons_eV": 4.82, "least_unscreened_plasma_energy_over_polarisations_eV": 4.75, "polarisation_of_plasmon_and_onset": "none, as they are those of the mean ε", "lowest_plasmon_eV": 9.8, "interband_onset_eV": null, "reflectance_percent": {"450 nm": 46, "550 nm": 51, "633 nm": 67, "650 nm": 67}, "permittivity_at_633_nm": {"ε1": -9.5, "ε2": 10}, "interband_ε2": {"0.5 eV": 85, "0.75 eV": 74, "1 eV": 37, "1.25 eV": 20, "1.5 eV": 13, "2 eV": 9.1, "3 eV": 9.5, "5 eV": 5.2}, "plasmonic_quality_−ε1/ε2_at_633_nm": 0.93, "colour_CIELAB": {"L*": 79, "a*": 10, "b*": 9, "C*": 14}, "sunlight_absorbed_by_an_opaque_piece_percent": 32, "daylight_through_a_10_nm_film_percent": 44, "width_of_hyperbolic_range_eV": 0.0, "absorption_of_a_small_sphere_in_water_um2_per_um3": {"400 to 700 nm": 27, "700 to 1350 nm": 4.4}, "mean_interband_ε2_from_800_to_2500_nm": 43}, "ground_state": {"method": "r²SCAN", "program": "dft", "energy_above_hull_meV_per_atom": 19, "magnetic_order": "none"}, "notes_on_the_results": {"notes": ["The free electrons' plasma energy is 4.82 eV (4.7 across c and 5.0 along c). With the transitions between bands, the lowest plasmon lies at 9.80 eV, where the mean ε₁ rises through zero and ε₂, with the free electrons' part, is 1.1.", "Up to 8 eV, the mean ε₂ of the transitions between bands has a local peak of 9.7 at 2.9 eV. It is already over 1 at 0.3 eV, the lowest energy that is looked at, so no onset is given. A clear window, in which it stays under 1 just above the plasmon, is looked for only where the plasmon lies under 5 eV.", "At 633 nm, depending on the polarisation, it reflects 65% across c and 72% along c, a contrast of 6 points by the unrounded values.", "The absorption of a small sphere of it in water has no strong, clear peak between 0.5 and 5 eV, but rises to 99 μm² per μm³ by 5 eV. The sphere's plasmon needs ε₁ near −3.5 and a small ε₂."]}, "run_times": {"this_property": ["r²SCAN single point with independent-particle optics (5 atoms, 576 k-points, 90 bands, k·p interpolation between the k-points): 44 s on 4 vCPUs (AMD EPYC)."]}}